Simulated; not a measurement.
{"formula": "Sb2Te3", "space_group": "R-3m", "property": "a dopant's or impurity's charge states, levels and formation energy", "of": {"defect": "interstitial Al"}, "series": ["Guests between the atoms in Sb2Te3 (R-3m)", "Al between the atoms in different crystals"], "results": {"r²SCAN+rVV10": {"method": {"name": "r²SCAN+rVV10 supercell at one k-point, searched from several starting structures in PBEsol, corrected for its size, and set against HSE06's band edges, with the energies of the states that are stable or nearly so from a larger supercell of 95 atoms at four k-points", "program": "VASP 6.6.1 for the supercells and the alignment of the band edges, and our DFT code for the host's permittivities, gap in HSE06 and competing phases, with our own scripts for the search, the relaxations and the size correction", "known_error": "As it's run here, against 10 measured levels of interstitials (all in Si or Ge), this method was 0.08 eV off on average, or 7% of the gap (18% at worst), where guessing mid-gap is 27% off. Any that it didn't find in the gap (2) count as at its edge. That passed our mark. For impurities of all sorts it missed our pass mark in Ge, since it lacked over a fifth of the levels and it often mistook the change from one guest to another: 29 levels were 24% of the gap off on average, and mostly too high. The tests of the method as it's run here weren't blind: the calculation, and our rules for which values count, were refined after results on those cases had been seen, though nothing was fitted to them. Formation energies were checked only for 8 interstitial 3d metals in Si, and were 0.43 eV (16%) from measured ones on average, and mostly too low.", "formation_energies": "They are VASP's, all lowered by 0.06 eV, which is our DFT code's difference from it on single points at a charge of +1, each with its own elements. That is because VASP's PAW files here are lighter."}, "values": {"host_band_gap_in_HSE06_eV": 0.43, "stable_charges": [3, 1], "further_charges_may_be_stable": true, "transition_levels": [{"charges": "+3/+1", "above_valence_band_eV": 0.1, "below_conduction_band_eV": 0.33}], "formation_energy_with_fermi_level_at_valence_band_top_eV": {"+3": 0.93, "+1": 1.14}, "formation_energy_with_fermi_level_in_mid_gap_eV": 1.36, "growth_for_these_energies": {"favours_the_defect": "most", "chemical_potentials_from_elements_at_0_K_eV": {"Al": -0.99}, "in_equilibrium_with": ["elemental Sb", "solid Al₂SbTe₄ (structure by analogy)"]}}, "bader_charges": {"method": "Bader's partition of r²SCAN+rVV10's density in our DFT code, on VASP's structures and spins, in units of e. They are usually much smaller than formal charges.", "by_the_cell's_charge": {"+3": {"guest": 2.02, "nearest_neighbours": [{"element": "Te", "count": 4, "mean_charge": -0.72, "in_the_perfect_crystal": -0.35}]}, "+1": {"guest": 1.9, "nearest_neighbours": [{"element": "Sb", "count": 1, "mean_charge": -0.08, "in_the_perfect_crystal": 0.59}, {"element": "Te", "count": 3, "mean_charge": -0.8, "in_the_perfect_crystal": -0.5}]}}}, "second_code": {"method": "Our DFT code repeated the stable states in r²SCAN+rVV10 as single points on VASP's structures and spins, with its own PAW files and its own energies of the elements. It then searched each for a lower electronic state, with the spin free and the atoms held. The structures, the band edges, any change in a larger supercell and any hydrogen-like estimate are taken from the first calculation, so those aren't checked.", "levels_above_valence_band": {"(+3/+1)": {"VASP_eV": 0.1, "dft_eV": 0.1, "difference_as_percent_of_the_gap": 0.2}}, "formation_energy_from_the_elements_in_mid_gap": {"VASP_eV": 0.43, "dft_eV": 0.36, "difference_as_percent": -15.0}, "search_by_charge": {"+3": "It found no state more than 0.05 eV lower.", "+1": "It found no state more than 0.05 eV lower."}}}, "HSE06": {"method": {"name": "HSE06 supercell at one k-point, with the atoms relaxed from where r²SCAN+rVV10 left them after a search in PBEsol, and corrected for its size, with r²SCAN+rVV10's changes of energy in a larger supercell of 95 atoms at four k-points", "program": "Our DFT code, after the semilocal runs in VASP 6.6.1, with our own scripts for the search, the relaxations and the size correction", "known_error": "As it's run here, against 9 measured levels of interstitials (all in Si or Ge), this method was 0.13 eV off on average, or 12% of the gap (28% at worst), where guessing mid-gap is 26% off. Any that it didn't find in the gap (2) count as at its edge. That missed our pass mark, since it lacked over a fifth of the levels. It gave no value for 1 more. For impurities of all sorts it missed our pass mark in Ge, since it lacked over a fifth of the levels and it often mistook the change from one guest to another: 30 levels were 24% of the gap off on average, and mostly too high. The tests of the method as it's run here weren't blind: the calculation, and our rules for which values count, were refined after results on those cases had been seen, though nothing was fitted to them."}, "values": {"host_band_gap_eV": 0.47, "stable_charges": null, "transition_levels": [{"charges": "+3/+1", "above_valence_band_eV": 0.14, "below_conduction_band_eV": 0.34}, {"charges": "+1/0", "above_valence_band_eV": null, "below_conduction_band_eV": null}]}}, "DD-RSH-CAM": {"method": {"name": "DD-RSH-CAM supercell at one k-point, with the atoms relaxed from where r²SCAN+rVV10 left them after a search in PBEsol, and corrected for its size, with r²SCAN+rVV10's changes of energy in a larger supercell of 95 atoms at four k-points", "program": "Our DFT code, after the semilocal runs in VASP 6.6.1, with our own scripts for the search, the relaxations and the size correction", "known_error": "As it's run here, against 9 measured levels of interstitials (all in Si or Ge), this method was 0.23 eV off on average, or 20% of the gap (54% at worst), and mostly too high, where guessing mid-gap is 26% off. Any that it didn't find in the gap (2) count as at its edge. That missed our pass mark, since it lacked over a fifth of the levels. It gave no value for 1 more. For impurities of all sorts it missed our pass mark in Ge, since it lacked over a fifth of the levels and it often mistook the change from one guest to another: 30 levels were 23% of the gap off on average, and mostly too high. The tests of the method as it's run here weren't blind: the calculation, and our rules for which values count, were refined after results on those cases had been seen, though nothing was fitted to them."}, "values": {"host_band_gap_eV": 0.28, "stable_charges": null, "transition_levels": [{"charges": "+3/+1", "above_valence_band_eV": 0.0, "below_conduction_band_eV": 0.28}, {"charges": "+1/0", "above_valence_band_eV": null, "below_conduction_band_eV": null}]}}}, "agreement": "This defect has no settled list of stable charges in HSE06 or DD-RSH-CAM, so the functionals aren't compared on those, or on whether it has donor or acceptor levels. The one level that can be compared is (+3/+1): r²SCAN+rVV10, HSE06 and DD-RSH-CAM put it 23%, 30% and 0% of the way up their gaps, and differ by 30% of the gap. Levels that aren't settled in HSE06 and DD-RSH-CAM are left out of this comparison, and may differ more. These results aren't independent: the hybrids start from r²SCAN+rVV10's structures and spins, or from each other's, and try no other charge, and r²SCAN+rVV10 takes HSE06's band edges.", "formation_energy_from_the_elements_in_mid_gap": {"about": "The guest comes from its element at 0 K, and any atom that it replaces returns to its own, so no compound limits their chemical potentials. The Fermi level is in the middle of HSE06's gap, and each method has its own lowest charge there. The elements have r²SCAN's structures and magnetic orders in each method, but for weak moments and moves worth under 0.05 eV, and any change that r²SCAN found in a larger supercell is added in each. Unless it's noted otherwise, the r²SCAN and rev-vdW-DF2 values are VASP's, shifted by our DFT code's difference from it on single points in r²SCAN. The HSE06 value comes from the same code and supercells as its levels, with no dispersion forces. The rev-vdW-DF2 value comes from single points in VASP on r²SCAN's structures and spins, at each charge within 0.5 eV of the lowest in r²SCAN. HSE06's and rev-vdW-DF2's formation energies haven't been checked against measurements.", "r²SCAN+rVV10": {"program": "VASP, shifted towards our DFT code", "charge": 1, "energy_eV": 0.36}, "HSE06": {"no_value": "It isn't settled in this method."}, "rev-vdW-DF2": {"program": "VASP, shifted towards our DFT code", "charge": 1, "energy_eV": 0.43}, "agreement": {"on_the_sign": "they agree", "spread_eV": 0.07, "spread_as_percent_of_the_mean_size": 18}}, "explaining_quantities": {"about": "These are for the first supercell, and the charges that came out stable, except those whose energy is only an estimate. Each functional relaxes from the last one's structure, and stops once it's predicted to gain under 8 meV more (16 in r²SCAN, after its first step), so distances may be a few hundredths of an Å off its own minimum, or still the last one's. One k-point can split bonds that should be equal, by as much as 6% for a soft centre in a narrow gap, and so a splitting of that size doesn't show a real distortion. A guest's move off its site may be false too. Orbitals are Kohn–Sham ones at the supercell's one k-point, which misses the band edges, and count from that functional's own valence-band top with no correction for the cell's charge, so they aren't transition levels. The nearest atoms needn't all be bonded.", "host_band_edges_on_r²SCAN+rVV10's_structure_with_the_mean_potentials_aligned": {"r²SCAN+rVV10": {"valence_band_top_eV": 0.0, "conduction_band_bottom_eV": 0.26}, "HSE06": {"valence_band_top_eV": -0.16, "conduction_band_bottom_eV": 0.27}}, "host_static_permittivity_in_r²SCAN_principal_values": [32.1, 232.4, 232.4], "r²SCAN+rVV10": {"moments_and_shares": "within VASP's atomic spheres", "by_charge": {"+3": {"nearest_atoms_Å": {"Te": [2.56, 2.6, 2.61, 2.61]}, "largest_move_of_a_host_atom_Å": 0.4, "the_cell's_moment_μB": 0, "highest_filled_orbital": {"eV": -0.34, "percent_on_the_guest": 0}, "lowest_empty_orbital": {"eV": 0.38, "percent_on_the_guest": 1}}, "+1": {"nearest_atoms_Å": {"Te": [2.63, 2.64, 2.65], "Sb": [2.65]}, "largest_move_of_a_host_atom_Å": 1.8, "the_cell's_moment_μB": 0, "highest_filled_orbital": {"eV": -0.23, "percent_on_the_guest": 0}, "lowest_empty_orbital": {"eV": 0.43, "percent_on_the_guest": 0}}}}, "HSE06": {"moments_and_shares": "Hirshfeld's and Voronoi's, in our DFT code", "by_charge": {"+3": {"is_settled": false, "nearest_atoms_Å": {"Te": [2.56, 2.59, 2.6, 2.61]}, "largest_move_of_a_host_atom_Å": 0.38, "the_cell's_moment_μB": 0, "highest_filled_orbital": {"eV": -0.33, "percent_on_the_guest": 1}, "lowest_empty_orbital": {"eV": 0.66, "percent_on_the_guest": 1}}, "+1": {"is_settled": false, "nearest_atoms_Å": {"Te": [2.63, 2.64, 2.65], "Sb": [2.68]}, "largest_move_of_a_host_atom_Å": 1.82, "the_cell's_moment_μB": 0, "highest_filled_orbital": {"eV": -0.22, "percent_on_the_guest": 1}, "lowest_empty_orbital": {"eV": 0.7, "percent_on_the_guest": 1}}}}, "DD-RSH-CAM": {"moments_and_shares": "Hirshfeld's and Voronoi's, in our DFT code", "by_charge": {"+3": {"is_settled": false, "nearest_atoms_Å": {"Te": [2.58, 2.61, 2.62, 2.62]}, "largest_move_of_a_host_atom_Å": 0.4, "the_cell's_moment_μB": 0, "highest_filled_orbital": {"eV": -0.35, "percent_on_the_guest": 1}, "lowest_empty_orbital": {"eV": 0.46, "percent_on_the_guest": 1}}, "+1": {"is_settled": false, "nearest_atoms_Å": {"Te": [2.64, 2.65, 2.66], "Sb": [2.69]}, "largest_move_of_a_host_atom_Å": 1.82, "the_cell's_moment_μB": 0, "highest_filled_orbital": {"eV": -0.23, "percent_on_the_guest": 1}, "lowest_empty_orbital": {"eV": 0.51, "percent_on_the_guest": 1}}}}}, "structure": {"host": {"relaxed_in": "r²SCAN+rVV10", "relaxed_by": "our DFT code", "cell": {"a": 4.286, "c": 30.922}, "sites": [["Sb", "6c", 0, 0, 0.3973], ["Te", "3a", 0, 0, 0], ["Te", "6c", 0, 0, 0.2145]], "starting_structure": "a measured one from the Crystallography Open Database"}, "defect_in_r²SCAN+rVV10": {"supercell_vectors_Å": [[10.716, -3.712, 0.0], [-4.286, 2.475, -10.307], [0.0, 14.849, 0.0]], "the_16_nearest_atoms_from_the_guest_by_charge_Å": {"+3": [["Te", 0.01, 0.06, 2.56], ["Te", -2.12, 1.25, -0.82], ["Te", 2.14, 1.25, -0.82], ["Te", -0.04, -2.48, -0.79], ["Sb", 2.2, -1.32, -2.53], ["Sb", -2.19, -1.25, -2.63], ["Sb", 0.01, 2.57, -2.62], ["Te", 0.06, -0.01, -4.48], ["Sb", -2.31, -1.33, 3.9], ["Te", -4.27, 0.0, 2.14], ["Sb", 2.25, -1.36, 4.0], ["Te", 4.32, -0.03, 2.11], ["Te", -2.13, -3.74, 2.16], ["Te", 2.15, -3.74, 2.16], ["Te", 2.15, 3.73, 2.17], ["Sb", 0.0, 2.75, 3.97]], "+1": [["Te", -2.09, 1.22, -1.03], ["Te", 2.11, 1.2, -1.04], ["Sb", 0.08, 0.04, 2.65], ["Te", -0.03, -2.44, -1.03], ["Te", -2.46, -1.4, 2.69], ["Sb", 2.15, -1.24, -3.03], ["Sb", -2.18, -1.26, -3.11], ["Sb", 0.02, 2.51, -3.14], ["Te", 2.54, -1.58, 2.69], ["Te", -0.1, 3.01, 2.73], ["Sb", -4.31, -0.02, 0.84], ["Sb", 2.12, 3.76, 0.91], ["Sb", 4.35, -0.06, 0.9], ["Sb", 2.19, -3.8, 0.81], ["Sb", -2.2, -3.77, 0.9], ["Sb", -2.18, 3.81, 0.85]]}}}, "notes": {"on all the methods": ["Charges from +3 to +1 were calculated, in a supercell of 50 atoms whose images lie 11.3 Å apart. There, at one mean-value k-point, away from Γ, VASP relaxed 56 defect structures with PBEsol, and then, with r²SCAN+rVV10, the best at each charge that the defect held. A relaxation stops, often at its first step in the second functional, once it is predicted to gain under 4 meV more in the first or 8 meV in the second (16 after its first step), and that gain is counted. One that runs out of steps may have up to 50 meV left. The size correction (after Kumagai and Oba) uses a static permittivity of 32 to over 200 by axis. Across a direct gap of only 0.29 eV that permittivity may be too large, and so the correction too small. It may also be unconverged. Of the structures in PBEsol, 36 began from random places, at charges of +3, +2 and +1, and twelve of these came to no usable end. Where PBEsol left other forms near the best there, the lowest few were relaxed in r²SCAN+rVV10 too. Last, five in PBEsol began from the best structure of a nearby charge. That stage, with its finds carried to nearby charges, lowered the first supercell's own state by 0.55 eV at +1.", "Only its likeliest places and some random ones were calculated, so a lower one may have been missed.", "A guest that takes a host atom's site, and leaves that atom between the others, can count as this defect too, but the search often misses such forms. The values aren't compared with those of the two as separate defects, which may cost less.", "Only the nearest neighbours are listed, so longer bonds may be left out.", "Every value leaves out spin–orbit coupling, which in r²SCAN+rVV10 narrows the host's gap by 0.16 eV (59%).", "The host was relaxed with its symmetry kept. On a coarser k-mesh that both codes took, VASP's gap with the supercell's PAW files differs from our DFT code's in HSE06 by −0.080 eV (−18.4%), and in DD-RSH-CAM by −0.078 eV (−27.9%). The conduction-band bottom is set by our DFT code's gap, so depths below it from VASP's cells would change by as much against VASP's own.", "DD-RSH-CAM's share of exact exchange comes from the electronic permittivity in r²SCAN, and wasn't made self-consistent. Fitted to the screening in the random-phase approximation on r²SCAN's bands, its inverse range is 1.18 Å⁻¹.", "Spin–orbit coupling closes the host's gap in r²SCAN, or nearly does, and may invert its bands, so that gap's change may understate how far the edges move.", "The search can still miss a lower structure. In 91 settled defects of a random sample, twelve further random starting structures at each charge that they held lowered the least energy at some Fermi level by over 0.1 eV in 11, in r²SCAN's first supercell. The median of those falls was 0.4 eV (17% of the gap), and the largest 1.9 eV. Counting unstable charges too, 27 of 424 states fell by over 0.1 eV. This record's values include no such further random structures.", "To scale any error here, 0.1 eV is 23% of this crystal's gap in HSE06. The tests and other runs of ours that the methods' notes cite mostly used earlier builds of the programs."], "on r²SCAN+rVV10": ["Aligned by the mean electrostatic potential, HSE06's valence-band top lies 0.16 eV below r²SCAN+rVV10's, and its conduction-band bottom 0.02 eV above r²SCAN+rVV10's, whose gap is 0.26 eV with the supercell's settings. Unless it is said below, a deep level stays put while those edges move, so its depth changes by that edge's shift.", "With r²SCAN+rVV10, VASP also relaxed the states that are stable or nearly so in a larger supercell, of 95 atoms whose images lie 14.9 Å apart, and corrected them likewise. That changed their energies by +0.08 eV at +3, +0.23 eV at +2 and +0.07 eV at +1. In that cell they and the perfect crystal were last relaxed with four k-points in place of one, which by itself changed their energies by up to 0.11 eV, except that a state with a trapped or a widely spread carrier kept one, and takes that change from a state without it. The results include those changes, while the structures are the first cell's. Any other charge takes the change of the nearest one that was repeated. Counting from the valence-band top, the first cell alone gave (+3/+1) at 0.11 eV; (+1/0) shallow, under 0.01 eV from the conduction-band bottom by a hydrogen-like model. Not all of that is settled.", "The level (+3/+1) takes more than one electron at once, and there the charge +2 lies at most 0.10 eV higher (which is what a free hole adds to the charge of +1), so the size of any negative U isn't known.", "At a charge of +3, it has 4 Te at 2.56 to 2.61 Å. At a charge of +1, it has 3 Te at 2.63 to 2.65 Å and 1 Sb at 2.65 Å, and one Sb atom has moved 1.8 Å away from it.", "From its element at 0 K, whatever else that would form, it costs 0.99 eV less.", "No run was made at a negative charge, since the search stops where PBEsol shows no level of the defect's own for more electrons, so such a state isn't ruled out. That near the valence-band top, and at so high a charge, (+3/+1) may not lie in the gap at all, given the error of the correction for the cell's size.", "No charge more negative than +1 was calculated. The defect may rearrange again to take more carriers, so which of those are stable isn't known.", "These numbers aren't settled, and are only for information. With the Fermi level at the valence-band top, the formation energy came out at 1.57 eV at a charge of 0. Counted from the valence-band top, the runs put the level (+1/0) at 0.43 eV.", "The level (+3/+1) lies inside r²SCAN's own valence band, and would leave the gap if it moved with that edge to HSE06's.", "The chemical potentials rest on energies at 0 K in r²SCAN+rVV10, by our DFT code, of the elements, the host and any competing phases, each relaxed within its symmetry and searched for lower magnetic states in small cells. Those phases were picked from lists of known and predicted crystals by earlier calculations and learned potentials' estimates, so one may have been missed. Unmeasured cells that seem to be only the host with a little of the guest weren't counted.", "The potentials depend on a compound of which our lists have no measured structure. If it isn't really so stable, the defect would usually cost less."], "on HSE06": ["Our DFT code then relaxed the perfect cell and three of the defect's structures in HSE06, on the same lattice but without dispersion forces. The perfect cell's atoms moved by up to 0.03 Å, which gained 0.04 eV, and the defect's structures were given the same moves beforehand. The valence-band top and the gap of 0.47 eV are HSE06's by our DFT code for the crystal's own cell, whose atoms were relaxed likewise, but on a k-mesh and with its symmetry kept. That widened the gap by 0.04 eV.", "The study in r²SCAN has these doubts. No charge more negative than +1 was calculated. The defect may rearrange again to take more carriers, so which of those are stable isn't known. The hybrid started only from its structures, so a level beside a charge of 0 isn't settled here either.", "At each structure's end our DFT code searched for a lower electronic state, with the net spin free. The atoms were held in that search, so it can miss a state that is lower only once they have moved. For the states that count it found none more than 0.03 eV lower.", "With r²SCAN+rVV10, VASP also relaxed the states that are stable or nearly so in a larger supercell, of 95 atoms whose images lie 14.9 Å apart, and corrected them likewise. That changed their energies by +0.08 eV at +3, +0.23 eV at +2 and +0.07 eV at +1. In that cell they and the perfect crystal were last relaxed with four k-points in place of one, which by itself changed their energies by up to 0.11 eV, except that a state with a trapped or a widely spread carrier kept one, and takes that change from a state without it. HSE06 wasn't run in that cell, and its energies at those charges are given the same changes. Any other charge takes the change of the nearest one that was repeated.", "As the Fermi level rises through the gap, the defect's charge seems to go from +3 to +1, then 0. (+3/+1) lies 0.14 eV above the valence-band top and 0.34 eV below the conduction-band bottom. It takes more than one electron at once, and there the charge +2 lies at most 0.14 eV higher (which is what a free hole adds to the charge of +1), so the size of any negative U isn't known. (+1/0) is shallow: no supercell had that charge, and a hydrogen-like model with a calculated band mass of 0.28 free-electron masses binds it by under 0.01 eV. No negative state was found to be stable in the gap.", "Counting from the valence-band top, the study from r²SCAN+rVV10's energies, in HSE06's gap of 0.43 eV on r²SCAN's structure, has (+3/+1) at 0.10 eV; (+1/0) shallow, under 0.01 eV from the conduction-band bottom by a hydrogen-like model. Not all of that study's levels are settled.", "At a charge of +3, it has 4 Te at 2.56 to 2.61 Å. At a charge of +1, it has 3 Te at 2.64 Å and 1 Sb at 2.68 Å, and one Sb atom has moved 1.8 Å away from it.", "The defect's own relaxation in HSE06 gained 0.03 eV at +3, 0.02 eV at +2 and 0.02 eV at +1.", "No run was made at a charge of 0, so a deeper state there isn't ruled out. No run was made at a negative charge, since the search stops where PBEsol shows no level of the defect's own for more electrons, so such a state isn't ruled out. That near the valence-band top, and at so high a charge, (+3/+1) may not lie in the gap at all, given the error of the correction for the cell's size."], "on DD-RSH-CAM": ["Our DFT code then relaxed the perfect cell and three of the defect's structures in DD-RSH-CAM, on the same lattice but without dispersion forces. The perfect cell's atoms moved by up to 0.01 Å, which gained 0.00 eV, and the defect's structures were given the same moves beforehand. The valence-band top and the gap of 0.28 eV are DD-RSH-CAM's by our DFT code for the crystal's own cell, whose atoms were relaxed likewise, but on a k-mesh and with its symmetry kept. That hardly changed the gap. DD-RSH-CAM's share of exact exchange falls from 100% at short range to 3% at long range, which is the inverse of the crystal's electronic permittivity, and is half way between at 0.4 Å.", "The study in r²SCAN has these doubts. No charge more negative than +1 was calculated. The defect may rearrange again to take more carriers, so which of those are stable isn't known. The hybrid started only from its structures, so a level beside a charge of 0 isn't settled here either.", "At each structure's end our DFT code searched for a lower electronic state, with the net spin free. The atoms were held in that search, so it can miss a state that is lower only once they have moved. For the states that count it found none more than 0.03 eV lower.", "With r²SCAN+rVV10, VASP also relaxed the states that are stable or nearly so in a larger supercell, of 95 atoms whose images lie 14.9 Å apart, and corrected them likewise. That changed their energies by +0.08 eV at +3, +0.23 eV at +2 and +0.07 eV at +1. In that cell they and the perfect crystal were last relaxed with four k-points in place of one, which by itself changed their energies by up to 0.11 eV, except that a state with a trapped or a widely spread carrier kept one, and takes that change from a state without it. DD-RSH-CAM wasn't run in that cell, and its energies at those charges are given the same changes. Any other charge takes the change of the nearest one that was repeated.", "As the Fermi level rises through the gap, the defect's charge seems to go from +3 to +1, then 0. (+3/+1) lies 0.00 eV above the valence-band top and 0.28 eV below the conduction-band bottom. It takes more than one electron at once, and there the charge +2 lies at most 0.00 eV higher (which is what a free hole adds to the charge of +1), so the size of any negative U isn't known. (+1/0) is shallow: no supercell had that charge, and a hydrogen-like model with a calculated band mass of 0.28 free-electron masses binds it by under 0.01 eV. No negative state was found to be stable in the gap.", "Counting from the valence-band top, the study from r²SCAN+rVV10's energies, in HSE06's gap of 0.4 eV, has (+3/+1) at 0.10 eV; (+1/0) shallow, under 0.01 eV from the conduction-band bottom by a hydrogen-like model. That puts (+3/+1) 0.33 eV below HSE06's conduction-band bottom. Not all of that study's levels are settled.", "At a charge of +3, it has 4 Te at 2.58 to 2.62 Å. At a charge of +1, it has 3 Te at 2.65 Å and 1 Sb at 2.69 Å, and one Sb atom has moved 1.8 Å away from it.", "The defect's own relaxation in DD-RSH-CAM gained 0.01 eV at +3, 0.01 eV at +2 and 0.01 eV at +1.", "No run was made at a charge of 0, so a deeper state there isn't ruled out. No run was made at a negative charge, since the search stops where PBEsol shows no level of the defect's own for more electrons, so such a state isn't ruled out. That near the valence-band top, and at so high a charge, (+3/+1) may not lie in the gap at all, given the error of the correction for the cell's size."]}, "run_times": ["HSE06 single point, with a search for lower states, in our DFT code (50 atoms): 730 s on 8 vCPUs (Intel Xeon).", "HSE06 relaxation, with a search for lower states, in our DFT code, 4 runs (50 to 51 atoms): 315 to 892 s each on 8 vCPUs (AMD EPYC, Intel Xeon).", "HSE06 band edges of the host in our DFT code (5 atoms): 8 s on 16 vCPUs (AMD EPYC).", "HSE06 relaxation of the host's own cell in our DFT code (5 atoms): 22 s on 8 vCPUs (Intel Xeon).", "HSE06 band edges of the host in our DFT code (5 atoms): 18 s on 8 vCPUs (Intel Xeon).", "DD-RSH-CAM single point, with a search for lower states, in our DFT code (50 atoms): 421 s on 8 vCPUs (AMD EPYC).", "DD-RSH-CAM relaxation, with a search for lower states, in our DFT code, 4 runs (50 to 51 atoms): 476 to 802 s each on 8 vCPUs (Intel Xeon).", "DD-RSH-CAM band edges of the host in our DFT code (5 atoms): 7 s on 16 vCPUs (AMD EPYC).", "DD-RSH-CAM relaxation of the host's own cell in our DFT code (5 atoms): 43 s on 8 vCPUs (Intel Xeon).", "DD-RSH-CAM band edges of the host in our DFT code (5 atoms): 16 s on 8 vCPUs (AMD EPYC).", "HSE06 single point of a reference in our DFT code (1 atoms): 11 s on 8 vCPUs (AMD EPYC).", "r²SCAN+rVV10 single point, with a search for lower states, in our DFT code, 3 runs (50 to 51 atoms): 45 to 127 s each on 8 vCPUs (AMD EPYC, Intel Xeon).", "r²SCAN+rVV10 single point of a reference in our DFT code (1 atoms): 4 s on 8 vCPUs (Intel Xeon)."]}